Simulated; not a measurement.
{"formula": "PtHg", "space_group": "P4/mmm", "property": "relaxed structure and ground state", "method": {"name": "r²SCAN", "program": "dft", "spin_orbit_shift_from": {"band gap": "r²SCAN+SOC", "formation energy": "r²SCAN+SOC"}, "in_general": "The crystal is relaxed with density functional theory in a plane-wave PAW code, using r²SCAN, a meta-GGA functional, with spin. DFT starts from a learned potential's guess (PET-MAD or PET-OMat) where that lies near the starting structure, and from the starting structure too where the guess goes far. A few collinear magnetic orders are tried wherever a moment survives, and the relaxation keeps the starting symmetry unless such an order lowers it. All this is at 0 K, for perfectly ordered crystals, without zero-point energy, spin–orbit coupling, a Hubbard U or long-range dispersion forces."}, "structure": {"cell": {"a": 3.002, "c": 3.906}, "sites": [["Pt", "1a", 0, 0, 0], ["Hg", "1d", 0.5, 0.5, 0.5]], "relaxed_in": "r²SCAN", "starting_structure": "a measured one from the Crystallography Open Database", "before_relaxation": {"space_group": "P4/mmm", "cell": {"a": 2.971, "c": 3.825}, "sites": [["Pt", "1a", 0, 0, 0], ["Hg", "1d", 0.5, 0.5, 0.5]]}}, "values": {"volume_Å3_per_atom": 17.59, "density_g_per_cm3": 18.67, "formation_energy_eV_per_atom": -0.012, "cohesive_energy_eV_per_atom": 3.08, "band_gap_eV": 0.0, "formation_energy_with_spin_orbit_eV_per_atom": -0.014, "band_gap_with_spin_orbit_eV": 0.0, "magnetic_order": "none"}, "measured": ["Measured at an unlisted temperature: a = 2.971 Å and c = 3.825 Å (Monatshefte für Chemie 84, 692, 1953; COD 1523215). The relaxed volume is 4.3% larger."], "notes_on_the_results": {"notes": ["Relaxed PtHg: space group P4/mmm, 2 atoms in the primitive cell, 17.59 Å³ per atom, 18.67 g/cm³", "Neighbours: Pt has 8 Hg at 2.88 Å and 4 Pt at 3.00 Å [cuboctahedron]. Hg has 8 Pt at 2.88 Å and 4 Hg at 3.00 Å [cuboctahedron].", "Formation energy: −0.012 eV per atom, from fcc Pt (space group Fm-3m) and solid Hg (space group R-3m).", "Magnetism: no moments. No lower state came from starting with parallel spins.", "Band gap (r²SCAN): none, so it is a metal. The density of states at the Fermi level, averaged over about 0.1 eV, is 0.24 per eV per atom.", "In r²SCAN it is a metal with spin–orbit coupling and without it. The coupling raises the density of states at the Fermi level by 0.01 per eV per atom, to 0.25.", "In r²SCAN the coupling lowers the formation energy by 0.002 eV per atom, to −0.014."]}, "run_times": {"this_calculation": ["r²SCAN single point, 4 runs (2 atoms): from 3 s (256 k-points, spin-polarised) to 5 s (1,536 k-points, spin-polarised, light settings) on 4 vCPUs, summing to 17 s.", "r²SCAN relaxation, 2 runs (2 atoms): 5 s (2,592 k-points, 5 steps) and 16 s (5,808 k-points, 7 steps) on 4 vCPUs.", "r²SCAN single point with band energies (2 atoms, 1,134 k-points, bands at 499 k-points): 8 s on 4 vCPUs (Intel Xeon).", "r²SCAN single point with density of states (2 atoms, 4,000 k-points): 9 s on 4 vCPUs (Intel Xeon).", "r²SCAN+SOC single point with density of states (2 atoms, 4,000 k-points): 8 s on 16 vCPUs (AMD EPYC).", "Together these used 5.8 vCPU-minutes."]}}